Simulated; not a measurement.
{"formula": "KTi(SO4)2·H2O", "space_group": "P2_1/m", "property": "orbital make-up of the electronic states", "method": {"name": "r²SCAN+U (U = 1.4 eV on Ti), with Löwdin's projections of the states", "program": "our DFT code", "known_error": "In our tests on eleven compounds of Cr to Ni, VASP's U, which acts on other orbitals than our DFT code's, gave the d states 1 to 9 points more of the valence edge, in one made the lowest empty state another band's, and moved the d states' centre up by up to 0.4 eV and the anion's p down by up to 0.6 in the five where those were compared, while another choice of orbitals often changes a share by 10 to 60% of itself."}, "notes": ["Our DFT code projects the states on free atoms' orbitals, made orthogonal by Löwdin's method, and our own script averages over energy, so counts and shares are approximate.", "A shell's centre is the mean energy of the middle 80% of its filled states, over all its element's atoms, and its marks are the means around their 10% and 90% points. Its count includes its share of the bonds, so a formally empty shell has one too.", "Energies are from the valence-band top, and states are counted down to −12 eV, or −17 for K 3p. A shell may have gaps between its marks, so its centre is a mean and needn't be a level. Weight in a distant band can pull a mark far out, and the centre too.", "The U lowers the filled states of the shell that it acts on and raises the empty ones, so these figures depend on its size.", "The shares of the highest filled and the lowest empty state are means over any states that are degenerate with them. Those within 0.3 eV can differ, since a flatter band nearby can outweigh that state.", "The rest of the states lies in shells that aren't named, such as most elements' outer s, or in no orbital, as between the atoms. Most metals' empty p shells aren't projected on, so their neighbours' counts and shares take in part of that weight.", "The remaining notes are on the crystal's structure and ground state.", "r²SCAN+U can choose the wrong magnetic order, or give one to a crystal that really has none.", "A U can give moments to a compound with one d electron that really has none, as it does the metal SrVO₃, and VO₂, whose ions really pair."], "caution": "Some of these results are doubtful; see the notes after them.", "structure": {"cell": {"a": 7.642, "b": 5.292, "c": 9.101, "beta": 101.56}, "sites": [["K", "2e", 0.0722, 0.25, 0.2183], ["Ti", "2e", 0.586, 0.25, 0.2342], ["H", "2e", 0.4775, 0.25, 0.5027], ["H", "2e", 0.6931, 0.25, 0.5363], ["S", "2e", 0.165, 0.25, 0.644], ["S", "2e", 0.6653, 0.25, 0.8854], ["O", "2e", 0.2496, 0.25, 0.514], ["O", "2e", 0.5625, 0.25, 0.0064], ["O", "2e", 0.5854, 0.25, 0.4593], ["O", "2e", 0.8567, 0.25, 0.9383], ["O", "2e", 0.9715, 0.25, 0.6079], ["O", "4f", 0.2267, 0.023, 0.7416], ["O", "4f", 0.3887, 0.523, 0.2116]], "relaxed_in": "r²SCAN+U (U = 1.4 eV on Ti)", "starting_structure": "a measured one from the Crystallography Open Database"}, "values": {"filled_shells": {"K 3p": {"electrons_per_atom": 6.0, "centre_eV": -12.54, "lower_mark_eV": -12.6, "upper_mark_eV": -12.4}, "Ti 3d": {"electrons_per_atom": 2.1, "centre_eV": -3.17, "lower_mark_eV": -9.0, "upper_mark_eV": 0.0}, "H 1s": {"electrons_per_atom": 0.3, "centre_eV": -9.35, "lower_mark_eV": -10.4, "upper_mark_eV": -6.6}, "S 3p": {"electrons_per_atom": 1.2, "centre_eV": -8.02, "lower_mark_eV": -9.0, "upper_mark_eV": -5.4}, "O 2p": {"electrons_per_atom": 4.9, "centre_eV": -4.91, "lower_mark_eV": -9.0, "upper_mark_eV": -2.4}}, "shares_within_0.3_eV_of_the_valence_band_top_percent": {"Ti 3d": 84, "O 2p": 12, "S 3p": 1, "H 1s": 1, "the rest": 3}, "shares_within_0.3_eV_of_the_conduction_band_bottom_percent": {"Ti 3d": 87, "O 2p": 9, "S 3p": 1, "the rest": 2}, "shares_of_the_highest_filled_state_percent": {"Ti 3d": 83, "O 2p": 14, "S 3p": 1, "H 1s": 1, "the rest": 2}, "shares_of_the_lowest_empty_state_percent": {"Ti 3d": 88, "O 2p": 6, "S 3p": 2, "the rest": 3}, "other_spins_edge_below_the_valence_band_top_eV": 2.02, "other_spins_edge_above_the_conduction_band_bottom_eV": 0.65, "top_and_bottom_have_opposite_spins": false}, "ground_state": {"method": "r²SCAN+U", "program": "our DFT code", "energy_above_hull_meV_per_atom": 4, "magnetic_order": "ferromagnetic", "kind_of_order_is_decided_in_this_method": false}, "notes_on_the_results": {"notes": ["What a shell has below the lowest energy that is counted, as in the 2s bands of N, O and F, is left out, so its count can be short. That limit may run through a band here, so the marks and centres of H 1s may depend on it.", "The highest energy at which K 3p holds most of the states is −12.46 eV, and the next band begins 0.85 eV above that.", "The remaining notes are on the crystal's structure and ground state.", "The magnetic order is undecided, since the lowest states are too close to rank with confidence.", "The gap depends on the order: in r²SCAN+U and on the same k-points, another state, with opposed spins and no net moment, has a gap that is 0.18 eV wider.", "The electrons with a U may settle in several states, and this is the lowest that a search found in this cell."]}, "run_times": {"this_property": ["Our DFT code, r²SCAN+U single point with density of states (30 atoms, 60 k-points, 616-point k-mesh for the density of states, spin-polarised): 2.1 min on 16 vCPUs (AMD EPYC)."]}}